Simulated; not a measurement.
{"guest": "Ru", "face": "W(110)", "about": "Ru in place of W, from the face inwards. That bears on whether it gathers at the face of a growing film of W, or is buried in it.", "method": "Plane-wave PAW DFT in VASP 6.6.1, with its usual datasets at 450 eV. rev-vdW-DF2 made the structures, from the proposals of the learned potential PET-MAD. RPBE, BEEF-vdW and r²SCAN+rVV10 are single points on those, with all lengths scaled to each one's own lattice. The face is an ideal one, in a small cell with no other defect, and energies are electronic unless they say otherwise. The slab is W48, 11.1 Å thick with its lowest 16 atoms held, in a cell of 0.57 nm² by 24.7 Å. Its k-mesh is 3×3 for structures and 5×5 for energies, which are extrapolated from a Gaussian smearing of 0.2 eV, and have a dipole correction. The slab's runs have no spin, and each state was tested for a magnet from one start in rev-vdW-DF2. Against rev-vdW-DF2's, lengths are +0.8% in RPBE, +0.5% in BEEF-vdW, -0.1% in r²SCAN+rVV10. The guest is counted from solid Ru, and the atom that it replaces from solid W.", "search": "One W atom was replaced in each of 3 of its planes. At each site, PET-MAD relaxed 32 starts up to 1.5 Å off the site, and DFT the lowest one or two that stayed within 2.4 Å of it and left the other atoms on theirs. Any structure in which whole planes of the film had slid was set aside, even if lower, since these values are for the unfaulted film. The guest may be lower between the atoms, on top of the face, or where a neighbour has filled the site, none of which is sought here, and nor is any barrier.", "known_errors": ["Our check against measurements, mostly quoted ones, had only lone atoms in pure metals, with no halogen and only two on a lattice site. It added the interstitials' zero-point energies. For the deepest H's energy against the enthalpy of solution in the bulk, in 14 cases (H), rev-vdW-DF2 was off by a mean 0.11 eV (24% of their mean size), and by 21% in the changes between them, which met our mark. The first figure is 42% in RPBE, 52% in BEEF-vdW and 23% in r²SCAN+rVV10. For the face's state against the deepest, beside the enthalpy of segregation, in 15 cases (C, S, Si and H), rev-vdW-DF2 was off by a mean 0.29 eV (23% of their mean size), and by 56% in the changes between them, which missed our mark. The first figure is 25% in RPBE, 25% in BEEF-vdW and 30% in r²SCAN+rVV10. Those on a lattice site were off by 0.70 eV (50%) and 0.75 eV (79%), against measurements that we had marked beforehand as weak.", "In random samples, the differences between a case's states and tops moved by a mean 0.01 eV (1% of their mean size) and at most 0.10 eV, in 174 cases, with two more k-points each way in rev-vdW-DF2. Lone atoms' formation energies then moved by a mean 0.01 eV (1% of their mean size) and at most 0.14 eV, in 171 cases. The Bader charges' grid wasn't tested.", "Our DFT code, a second code with its own datasets, differed on the energies between states and tops by a mean 0.02 eV (1% of their mean size) and at most 0.14 eV, in 122 cases, and in r²SCAN+rVV10 by a mean 0.02 eV (1% of their mean size) and at most 0.15 eV, in 122 cases. It didn't repeat the formation energies.", "On lattice sites, a larger slab moved those differences in rev-vdW-DF2 by a mean 0.11 eV (13% of their mean size) and at most 0.53 eV, in 18 cases, and the formation energies by a mean 0.09 eV (5% of their mean size) and at most 0.59 eV, in 20 cases.", "Between the atoms, a larger slab moved those differences in rev-vdW-DF2 by a mean 0.08 eV (4% of their mean size) and at most 0.37 eV, in 9 cases, and the formation energies by a mean 0.05 eV (4% of their mean size) and at most 0.20 eV, in 9 cases.", "With three times the starts, on the same potential, 1 of 119 states and 1 of 15 tops were new or over 0.05 eV lower."], "sites": [{"site_under_the_outermost_atoms_Å": 0.0, "the_guest_lies": "in the site", "formation_energy_eV": {"rev-vdW-DF2": -0.12, "RPBE": -0.17, "BEEF-vdW": -0.21, "r²SCAN+rVV10": -0.12, "range": "0.09 eV, 58% of their mean size", "signs": "agree"}, "energy_over_that_at_4.4_Å_eV": {"rev-vdW-DF2": -0.9, "RPBE": -0.93, "BEEF-vdW": -0.98, "r²SCAN+rVV10": -0.96, "range": "0.08 eV, 8% of their mean size", "signs": "agree"}, "in_rev-vdW-DF2": {"move_off_the_site_Å": 0.09, "height_over_the_clean_face's_outermost_atoms_Å": -0.09, "nearest_neighbours_Å": {"W": [2.63, 2.63, 2.76, 2.76, 2.76, 2.76, 3.04, 3.05, 3.18, 3.18]}, "bader_charge_e": -0.66, "largest_move_of_a_film_atom_Å": 0.02, "it_and_its_neighbours_Å": "Ru 0.00 0.00 -0.09; W -1.31 0.92 -2.18; W 1.31 -0.93 -2.18; W 0.00 2.76 0.00; W 2.60 0.92 0.00; W -2.60 -0.92 0.00; W 0.00 -2.76 0.00; W 1.29 1.82 -2.16; W -1.29 -1.82 -2.16; W -2.60 1.83 -0.01; W 2.59 -1.84 -0.01"}}, {"site_under_the_outermost_atoms_Å": 2.2, "the_guest_lies": "in the site", "formation_energy_eV": {"rev-vdW-DF2": 0.78, "RPBE": 0.77, "BEEF-vdW": 0.77, "r²SCAN+rVV10": 0.87, "range": "0.10 eV, 13% of their mean size", "signs": "agree"}, "energy_over_that_at_4.4_Å_eV": {"rev-vdW-DF2": 0.0, "RPBE": 0.01, "BEEF-vdW": 0.01, "r²SCAN+rVV10": 0.02, "range": "0.02 eV, of values near zero", "signs": "too near zero to tell"}, "in_rev-vdW-DF2": {"move_off_the_site_Å": 0.04, "height_over_the_clean_face's_outermost_atoms_Å": -2.21, "nearest_neighbours_Å": {"W": [2.74, 2.74, 2.74, 2.75, 2.75, 2.75, 2.75, 2.75, 3.09, 3.09, 3.13, 3.13, 3.14, 3.14]}, "bader_charge_e": -0.61, "largest_move_of_a_film_atom_Å": 0.06, "it_and_its_neighbours_Å": "Ru 0.00 0.00 -2.21; W -1.30 0.92 -4.43; W 1.30 -0.92 -4.43; W -1.32 0.93 0.01; W 1.32 -0.93 0.01; W 0.00 2.75 -2.17; W -2.59 -0.92 -2.17; W 2.59 0.91 -2.17; W 0.00 -2.75 -2.17; W 1.28 1.81 -0.05; W -1.28 -1.81 -0.05; W 1.29 1.82 -4.41; W -1.28 -1.82 -4.41; W -2.56 1.81 -2.18; W 2.56 -1.81 -2.18"}}, {"site_under_the_outermost_atoms_Å": 4.4, "the_guest_lies": "in the site", "formation_energy_eV": {"rev-vdW-DF2": 0.78, "RPBE": 0.76, "BEEF-vdW": 0.77, "r²SCAN+rVV10": 0.85, "range": "0.09 eV, 11% of their mean size", "signs": "agree"}, "in_rev-vdW-DF2": {"move_off_the_site_Å": 0.0, "height_over_the_clean_face's_outermost_atoms_Å": -4.42, "nearest_neighbours_Å": {"W": [2.76, 2.76, 2.76, 2.76, 2.76, 2.76, 2.76, 2.76, 3.14, 3.14, 3.14, 3.15, 3.15, 3.15]}, "bader_charge_e": -0.65, "largest_move_of_a_film_atom_Å": 0.04, "it_and_its_neighbours_Å": "Ru 0.00 0.00 -4.42; W 1.30 -0.92 -6.67; W -1.30 0.92 -6.67; W 0.00 2.76 -4.43; W 2.60 0.92 -4.43; W -2.60 -0.92 -4.43; W 0.00 -2.76 -4.43; W -1.30 0.92 -2.17; W 1.30 -0.92 -2.17; W 1.28 1.82 -2.20; W 1.28 1.82 -6.65; W -1.28 -1.82 -2.20; W -1.28 -1.82 -6.65; W -2.57 1.82 -4.43; W 2.57 -1.82 -4.43"}}], "run_times": ["rev-vdW-DF2 single points on a crystal at several volumes in VASP, 2 runs (1 to 2 atoms): 370 to 403 s each on 16 vCPUs (AMD EPYC).", "RPBE single points on a crystal at several volumes in VASP, 2 runs (1 to 2 atoms): 21 to 45 s each on 16 vCPUs (AMD EPYC).", "BEEF-vdW single points on a crystal at several volumes in VASP, 2 runs (1 to 2 atoms): 228 to 384 s each on 16 vCPUs (AMD EPYC, Intel Xeon).", "r²SCAN+rVV10 single points on a crystal at several volumes in VASP, 2 runs (1 to 2 atoms): 94 to 132 s each on 16 vCPUs (AMD EPYC).", "a search with the learned potential PET-MAD, 4 runs (48 atoms): 34 to 63 s each on 16 vCPUs (AMD EPYC).", "rev-vdW-DF2 relaxation of a slab in VASP, with the learned potential PET-MAD choosing the steps, 5 runs (48 atoms): 717 to 825 s each on 16 vCPUs (AMD EPYC, Intel Xeon).", "rev-vdW-DF2 single point on a slab in VASP, with Bader's charges by critic2, 4 runs (48 atoms): 610 to 917 s each on 16 vCPUs (AMD EPYC, Intel Xeon).", "RPBE, BEEF-vdW and r²SCAN+rVV10 single points on a slab in VASP, 4 runs (48 atoms): 2,235 to 4,581 s each on 16 vCPUs (AMD EPYC, Intel Xeon).", "rev-vdW-DF2 test for spin in VASP, 4 runs (48 atoms): 1,117 to 2,075 s each on 16 vCPUs (AMD EPYC, Intel Xeon)."]}